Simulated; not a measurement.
{"formula": "Sc6MgPd5", "space_group": "Immm", "property": "orbital make-up of the electronic states", "method": {"name": "r²SCAN, with Löwdin's projections of the states", "program": "our DFT code", "known_error": "In our tests on 61 crystals, our DFT code and VASP agreed within 0.05 eV on a centre and 1 point on a share nine times in ten, but another choice of orbitals often changes a share by 10 to 60% of itself, and typically moves a centre by 0.1 eV, or by 0.3 for an early metal's d and 0.7 for a metal's p."}, "notes": ["Our DFT code projects the states on free atoms' orbitals, made orthogonal by Löwdin's method, and our own script averages over energy, so counts and shares are approximate.", "A shell's centre is the mean energy of the middle 80% of its filled states, over all its element's atoms, and its marks are the means around their 10% and 90% points. Its count includes its share of the bonds, so a formally empty shell has one too.", "Energies are from the Fermi level, and states are counted down to −12 eV, or −17 for Sc 3d. A shell may have gaps between its marks, so its centre is a mean and needn't be a level. Weight in a distant band can pull a mark far out, and the centre too.", "Densities of states are of both spins, and are converged to about 5%, except beside narrow peaks and in dips. Those at the Fermi level are averaged over about 0.1 eV, so beside a steep edge they take in its tail.", "The rest of the states lies in shells that aren't named, such as most elements' outer s, or in no orbital, as between the atoms. Most metals' empty p shells aren't projected on, so their neighbours' counts and shares take in part of that weight.", "The d shell of Sc is wide enough to take in part of the neighbours' states, so its weight in the filled states and at the Fermi level can be too high."], "values": {"filled_shells": {"Sc 3d": {"electrons_per_atom": 1.8, "centre_eV": -2.12, "lower_mark_eV": -4.3, "upper_mark_eV": -0.2}, "Pd 4d": {"electrons_per_atom": 9.3, "centre_eV": -3.64, "lower_mark_eV": -4.4, "upper_mark_eV": -2.6}}, "states_at_the_fermi_level_per_eV_per_atom": 0.68, "mean_states_per_eV_per_atom_in_ranges_from_the_fermi_level": {"−1.5 to 0 eV": 0.53, "−0.3 to 0 eV": 0.69, "0 to 0.3 eV": 0.63, "0 to 1.5 eV": 1.09}, "shares_at_the_fermi_level_percent": {"Sc 3d": 58, "Pd 4d": 11, "the rest": 31}, "states_at_the_fermi_level_per_eV_per_atom_of_its_element": {"Sc 3d": 0.79, "Pd 4d": 0.19}}, "structure": {"cell": {"a": 4.69, "b": 6.71, "c": 14.088}, "sites": [["Sc", "4g", 0, 0.2653, 0], ["Sc", "8l", 0, 0.2424, 0.3283], ["Mg", "2b", 0, 0.5, 0.5], ["Pd", "2c", 0.5, 0.5, 0], ["Pd", "4i", 0, 0, 0.1541], ["Pd", "4j", 0.5, 0, 0.3274]], "relaxed_in": "r²SCAN", "starting_structure": "a calculated one from the Alexandria database"}, "ground_state": {"method": "r²SCAN", "program": "our DFT code", "energy_above_hull_meV_per_atom": 23, "magnetic_order": "none"}, "notes_on_the_results": {"notes": ["Within 1.5 eV of the Fermi level the density of states, per eV and atom and averaged over about 0.1 eV, is highest (1.73) at +1.00 eV. Within 1.5 eV of the Fermi level it is lowest (0.37) at −1.10 eV."]}, "run_times": {"this_property": ["Our DFT code, r²SCAN single point with density of states (12 atoms, 8×8×8 k-mesh, 15×15×15 k-mesh for the density of states): 64 s on 16 vCPUs (AMD EPYC)."]}}